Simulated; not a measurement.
{"formula": "CsSO3F", "space_group": "P2_1/c", "property": "large polarons", "method": {"name": "r²SCAN, by Fröhlich's model and Feynman's solution of it, from the band masses, the Born charges and the vibrations at Γ", "program": "dft", "known_error": "In our tests on six simple semiconductors and halides, the electrons' coupling lay within 20% of the value that follows from measurements in five (listed by Devreese, arXiv:cond-mat/0004497) and was half of it in CuCl (whose measured phonon we took from memory), and holes, edges of d or f bands and compounds of Pb, Bi or Po weren't tested."}, "notes": ["Masses are in electron masses, at the polar phonons' energy from each band edge, and α is the Fröhlich coupling. The model leaves out short-range forces, which can trap a carrier whatever its α.", "Here k is in the reciprocal vectors of the cell that is given.", "The remaining notes are on the crystal's structure and ground state.", "The gap in r²SCAN is typically 20 to 30% too narrow, by our tests."], "caution": "Some of these results are doubtful; see the notes after them.", "structure": {"cell": {"a": 7.935, "b": 7.89, "c": 8.14, "beta": 118.2}, "sites": [["Cs", "4e", 0.2358, 0.1096, 0.2419], ["S", "4e", 0.2383, 0.5915, 0.2326], ["O", "4e", 0.0967, 0.7127, 0.1144], ["O", "4e", 0.1855, 0.0094, 0.8492], ["O", "4e", 0.336, 0.4997, 0.149], ["F", "4e", 0.4064, 0.7123, 0.3817]], "relaxed_in": "r²SCAN", "starting_structure": "a calculated one from the Materials Project"}, "values": {"electron_frohlich_coupling": 4.95, "electron_polaron_binding_meV": 128, "electron_polaron_mass_m_e": 2.0, "hole_frohlich_coupling": null, "hole_polaron_binding_meV": null, "hole_polaron_mass_m_e": null, "mean_longitudinal_polar_phonon_meV": 24}, "ground_state": {"method": "r²SCAN", "program": "dft", "energy_above_hull_meV_per_atom": 0, "magnetic_order": "none"}, "notes_on_the_results": {"notes": ["ε∞ is 2.18 and ε₀ is 4.99, and 1/ε∞ − 1/ε₀, as a mean over directions, is 0.259. The longitudinal polar modes that screen most lie between 12 and 134 meV. One mean stands for them only roughly.", "Electrons, at Γ: the conductivity mass is 0.52, and α uses ⟨√m⟩² = 0.52. Summed over the polar modes, α is 4.95, and with a mean phonon of 24 meV the length √(ħ/2mω) is 17.5 Å. The polaron is bound by 128 meV, and its mass is 2.0.", "Holes, at a point near k = (0, 0.25, 0): their bands are flat in some direction, so they have no mass, and the model doesn't apply.", "The lowest vibration at Γ, at 26 cm⁻¹, is too near zero to tell whether the crystal would distort.", "The remaining notes are on the crystal's structure and ground state.", "The crystal's relaxation moved far from the starting structure."]}, "run_times": {"this_property": ["r²SCAN DFPT Γ-point phonons, permittivity and Born charges with their ground state (24 atoms, 3×3×3 k-mesh, further k-points of its own for the field's response): 68 s on 16 vCPUs (AMD EPYC).", "r²SCAN single point with band energies, 2 runs (24 atoms, 3×3×3 k-mesh): 18 s (bands at 196 k-points) and 19 s (bands at 105 k-points) on 16 vCPUs (AMD EPYC).", "Together these used 28 vCPU-minutes."]}}